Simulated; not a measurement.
{"formula": "Ta6O13(TeO3)2", "space_group": "P6_3/m", "property": "point defect", "of": {"defect": "O vacancy", "site": ["O", "12i", 0.057, 0.6324, 0.561]}, "method": {"name": "DD-RSH-CAM supercell at one k-point, with the atoms held where r²SCAN+rVV10 left them after a search in PBEsol, and corrected for its size", "program": "VASP 6.6.1, with our DFT code for the band gap and the permittivities, and pydefect 0.10.1 for the correction", "known_error": "Seven anion vacancies' levels were 0.2 eV from measured ones on average."}, "notes": ["The remaining notes are on the crystal's structure and ground state.", "In a wide-gap oxide of Ti, V, Nb, Ta, Mo or W, the gap in r²SCAN+rVV10 is typically 0 to 15% below the measured edge of absorption, by our tests."], "caution": "Some of these results are doubtful; see the notes after them.", "values": {"host_band_gap_eV": 5.29, "stable_charges": [2, 0], "further_charges_may_be_stable": true, "transition_levels": [{"charges": "+2/0", "above_valence_band_eV": 3.04, "below_conduction_band_eV": 2.24}]}, "structure": {"cell": {"a": 6.228, "c": 20.575}, "sites": [["Ta", "12i", 0.0015, 0.3615, 0.1588], ["Te", "4f", "1/3", "2/3", 0.5123], ["O", "4f", "1/3", "2/3", 0.1384], ["O", "4f", "1/3", "2/3", 0.6672], ["O", "6h", 0.036, 0.415, 0.25], ["O", "12i", 0.0007, 0.7536, 0.1567], ["O", "12i", 0.057, 0.6324, 0.561]], "relaxed_in": "r²SCAN+rVV10", "starting_structure": "a guess, made by putting other elements into another crystal's structure, and relaxing or resizing it with learned potentials"}, "ground_state": {"method": "r²SCAN+rVV10", "program": "our DFT code", "energy_above_hull_meV_per_atom": 0, "magnetic_order": "none"}, "notes_on_the_results": {"notes": ["Charges from +2 to −2 were calculated, in a supercell of 162 atoms whose images lie 10.8 Å apart. There, at one mean-value k-point, away from Γ, VASP relaxed 14 defect structures with PBEsol, and then, with r²SCAN+rVV10, the best at each charge that the defect held. A relaxation stops, often at its first step in the second functional, once it is predicted to gain under 4 meV more in the first or 8 meV in the second, and that gain is counted. One that runs out of steps may have up to 50 meV left. The size correction (after Kumagai and Oba) uses a static permittivity of 25 to 31 by axis. Of three sites it is on the one that is lowest at a charge of +2, by 0.13 and 0.39 eV in PBEsol. Its other charges were started only there, and on another site its levels may differ. Of the five sites that O has, only three were calculated.", "VASP then ran DD-RSH-CAM on three of the defect's structures and on the perfect cell, with the atoms held. Those are the states that were stable in r²SCAN or might become so, and the hybrid hasn't tested any other charge. The valence-band top is the perfect cell's highest level, moved by r²SCAN's step from its k-point to the true top, and the gap of 5.3 eV is DD-RSH-CAM's by our DFT code. These values leave out spin–orbit coupling, which narrows the ground state's gap by 0.05 eV. DD-RSH-CAM's share of exact exchange falls from 100% at short range to 20% at long range, which is the inverse of the crystal's electronic permittivity, and is half way between at 0.4 Å. Where a band edge is made of d levels whose shell isn't full, DD-RSH-CAM's gap can be far too wide: by 1 to 3 eV in the monoxides from MnO to NiO (Liu et al., 2020, J. Phys.: Condens. Matter 32, 015502). In our tests it is 0.7 eV too wide in TiO₂, whose shell is empty, and in LiCoO₂, whose cobalt has no moment, it is 6.5 eV where HSE06 gives 4.2.", "As the Fermi level rises through the gap, the defect's charge goes from +2 to 0. (+2/0) lies 3.04 eV above the valence-band top and 2.24 eV below the conduction-band bottom. It takes more than one electron at once, but there the charge +1 lies 0.08 eV higher, so near that a negative U isn't shown. No negative state was found to be stable in the gap.", "Counting from the valence-band top, the study from r²SCAN+rVV10's energies, in HSE06's gap of 4.3 eV, has (+2/0) at 2.48 eV. That puts (+2/0) 1.85 eV below HSE06's conduction-band bottom.", "At a charge of +2, its nearest Te (at first 1.91 Å away) moves about 0.45 Å outwards, and its nearest Ta (at first 2.05 Å away) moves about 0.2 Å outwards. At a charge of 0, its nearest Te (at first 1.91 Å away) moves about 0.3 Å inwards, and its nearest Ta (at first 2.05 Å away) moves about 0.1 Å outwards.", "At a charge of +2, DD-RSH-CAM leaves a force of 1.4 eV/Å, net of any in the perfect cell, on an atom, so that state might gain up to some tenths of an eV by relaxing."]}, "run_times": {"this_property": ["Our DFT code, r²SCAN DFPT permittivity and Born charges with their ground state (54 atoms, 32 k-points, further k-points of its own for the field's response): 42 s on 16 vCPUs (AMD EPYC).", "Our DFT code, RPA@r²SCAN dielectric matrix at one q-point with its ground state (54 atoms, 4 k-points, 2,883 empty bands, 100 eV screening cutoff): 4.9 min on 16 vCPUs (AMD EPYC).", "Our DFT code, DD-RSH-CAM single point (54 atoms, 9 k-points): 2.5 min on 16 vCPUs (AMD EPYC).", "Our DFT code, DD-RSH-CAM's screened stand-in single point with band energies (54 atoms, 9 k-points, bands at 3 k-points): 3.1 min on 32 vCPUs (AMD EPYC).", "Our DFT code, r²SCAN single point, 2 runs (54 atoms): 13 s (32 k-points) and 17 s (72 k-points) on 16 vCPUs.", "Our DFT code, r²SCAN single point with band energies, 4 runs (54 atoms): from 15 s (50 k-points, bands at 4 k-points) to 25 s (32 k-points, bands at 25 k-points) on 16 vCPUs (AMD EPYC), summing to 86 s.", "Our DFT code, HSE06 single point with band energies (54 atoms, 9 k-points, bands at 3 k-points): 2.7 min on 32 vCPUs (AMD EPYC).", "Our DFT code, r²SCAN DFPT Γ-point phonons, permittivity and Born charges with their ground state (54 atoms, 32 k-points, further k-points of its own for the field's response): 5.2 min on 16 vCPUs (AMD EPYC).", "pydefect, finite-size charge corrections, 15 runs: 2 to 5 s each on 4 vCPUs, summing to 47 s.", "Its runs, timed or not, include those on the perfect crystal, and the semilocal search for the defect's structures."]}}